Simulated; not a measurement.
{"formula": "Ca4Ag2Au5", "space_group": "P2/m", "property": "Bader charges", "method": {"name": "r²SCAN, with Bader's analysis of the density", "program": "our DFT code", "known_error": "In our tests on over 100 crystals, our DFT code's and VASP's mean charges of an element differed by 0.01 e in the median, and by about 0.3 e at most, in perchlorates, where our DFT code's match a calculation with all the electrons."}, "notes": ["Sites are numbered by element in the order of the structure's list, and are given only where an element's atoms differ by 0.05 e or more.", "A Bader charge is not an oxidation state: in a salt it's usually smaller, and in an alloy it also counts how the atoms share the space.", "Our own script averages the atoms' charges, and gives any maximum of the density on a bond between two like atoms of a non-metal or metalloid to those atoms.", "Electrons between the atoms, as in an electride, count as an atom's unless the density has a maximum there.", "The values leave out spin–orbit coupling."], "values": {"mean_charges_e": {"Ca": 1.44, "Ag": -0.61, "Au": -0.91}, "charges_of_unlike_sites_e": {"Au1": -0.72, "Au2": -0.96, "Au3": -0.95}, "mean_basin_volumes_Å3": {"Ca": 13.9, "Ag": 26.0, "Au": 29.7}}, "structure": {"cell": {"a": 7.551, "b": 3.975, "c": 8.538, "beta": 90.11}, "sites": [["Ca", "2m", 0.2364, 0, 0.6215], ["Ca", "2m", 0.2685, 0, 0.1272], ["Ag", "2n", 0.418, 0.5, 0.3649], ["Au", "1b", 0, 0.5, 0], ["Au", "2n", 0.0597, 0.5, 0.3423], ["Au", "2n", 0.3587, 0.5, 0.8807]], "relaxed_in": "r²SCAN", "starting_structure": "a calculated one from the Alexandria database"}, "ground_state": {"method": "r²SCAN", "program": "our DFT code", "energy_above_hull_meV_per_atom": 68, "magnetic_order": "none"}, "run_times": {"this_property": ["Our DFT code, r²SCAN single point with Bader charges (11 atoms, 336 k-points): 30 s on 16 vCPUs (Intel Xeon)."]}}